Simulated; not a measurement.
{"formula": "C17H11LaO11", "space_group": "P-1", "property": "Bader charges", "method": {"name": "r²SCAN+rVV10, with Bader's analysis of the density", "program": "our DFT code", "known_error": "In our tests on over 100 crystals, our DFT code's and VASP's mean charges of an element differed by 0.01 e in the median, and by about 0.3 e at most, in perchlorates, where our DFT code's match a calculation with all the electrons."}, "notes": ["Sites are numbered by element in the order of the structure's list, and are given only where an element's atoms differ by 0.05 e or more.", "A Bader charge is not an oxidation state: in a salt it's usually smaller, and in an alloy it also counts how the atoms share the space.", "Our own script averages the atoms' charges, and gives any maximum of the density on a bond between two like atoms of a non-metal or metalloid to those atoms.", "The remaining notes are on the crystal's structure and ground state.", "The gap in r²SCAN+rVV10 is typically 20 to 30% too narrow, by our tests."], "values": {"mean_charges_e": {"La": 2.34, "H": 0.24, "C": 0.51, "O": -1.25}, "charges_of_unlike_sites_e": {"H1": 0.65, "H2": 0.07, "H3": 0.08, "H4": 0.11, "H5": 0.65, "H6": 0.07, "H7": 0.08, "H8": 0.64, "H9": 0.11, "H10": 0.1, "H11": 0.1, "C1": 1.65, "C2": 1.69, "C3": 0.0, "C4": -0.01, "C5": 1.01, "C6": 0.0, "C7": -0.01, "C8": 0.5, "C9": 1.69, "C10": 1.74, "C11": 0.0, "C12": -0.01, "C13": 0.52, "C14": -0.02, "C15": 0.0, "C16": 0.0, "C17": -0.01, "O1": -1.21, "O2": -1.26, "O3": -1.29, "O4": -1.26, "O5": -1.29, "O6": -1.16, "O7": -1.28, "O8": -1.29, "O9": -1.27, "O10": -1.27, "O11": -1.17}, "mean_basin_volumes_Å3": {"La": 18.0, "H": 4.7, "C": 8.6, "O": 16.0}}, "structure": {"cell": {"a": 8.878, "b": 8.755, "c": 12.609, "alpha": 82.04, "beta": 69.42, "gamma": 59.58}, "sites": [["La", "2i", 0.083, 0.2686, 0.0903], ["H", "2i", 0.0573, 0.0325, 0.3514], ["H", "2i", 0.0623, 0.5431, 0.2693], ["H", "2i", 0.13, 0.5068, 0.6008], ["H", "2i", 0.1578, 0.2379, 0.5591], ["H", "2i", 0.217, 0.9005, 0.9847], ["H", "2i", 0.261, 0.6095, 0.5158], ["H", "2i", 0.3463, 0.8674, 0.3893], ["H", "2i", 0.3896, 0.9331, 0.9382], ["H", "2i", 0.3832, 0.8325, 0.7808], ["H", "2i", 0.4508, 0.6868, 0.0349], ["H", "2i", 0.4975, 0.491, 0.6408], ["C", "2i", 0.1116, 0.9806, 0.6985], ["C", "2i", 0.1537, 0.647, 0.0591], ["C", "2i", 0.1814, 0.5608, 0.249], ["C", "2i", 0.2464, 0.6178, 0.1432], ["C", "2i", 0.2404, 0.4951, 0.523], ["C", "2i", 0.2583, 0.0288, 0.6714], ["C", "2i", 0.2624, 0.1647, 0.5996], ["C", "2i", 0.2667, 0.5302, 0.3293], ["C", "2i", 0.3259, 0.1262, 0.2389], ["C", "2i", 0.3375, 0.3875, 0.8387], ["C", "2i", 0.3916, 0.9345, 0.724], ["C", "2i", 0.3972, 0.6442, 0.1171], ["C", "2i", 0.4019, 0.2049, 0.583], ["C", "2i", 0.4251, 0.5443, 0.3015], ["C", "2i", 0.4564, 0.898, 0.3717], ["C", "2i", 0.4636, 0.0309, 0.2993], ["C", "2i", 0.4877, 0.6039, 0.1955], ["O", "2i", 0.0301, 0.0154, 0.6214], ["O", "2i", 0.0721, 0.9101, 0.787], ["O", "2i", 0.0689, 0.5625, 0.0673], ["O", "2i", 0.1562, 0.7539, 0.9815], ["O", "2i", 0.1625, 0.1511, 0.2834], ["O", "2i", 0.1856, 0.4855, 0.4333], ["O", "2i", 0.2164, 0.498, 0.7947], ["O", "2i", 0.2588, 0.9857, 0.9862], ["O", "2i", 0.3204, 0.2782, 0.9106], ["O", "2i", 0.3764, 0.1799, 0.1411], ["O", "2i", 0.4103, 0.3451, 0.5231]], "relaxed_in": "r²SCAN+rVV10", "starting_structure": "a measured one from the Crystallography Open Database"}, "ground_state": {"method": "r²SCAN+rVV10", "program": "our DFT code", "energy_above_hull_meV_per_atom": 184, "magnetic_order": "none"}, "run_times": {"this_property": ["Our DFT code, r²SCAN+rVV10 single point with Bader charges (80 atoms, 75 k-points): 77 s on 16 vCPUs (AMD EPYC)."]}}